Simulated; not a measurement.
{"formula": "C8H9F2N3O4", "space_group": "P2_1", "property": "band gap", "method": {"name": "HSE06, without phonons or spin–orbit coupling, but for the values that name the coupling", "program": "dft", "known_error": "In our tests on crystals of molecules or rare-gas atoms, HSE06's gap was 2 to 4.6 eV narrower than our G₀W₀'s and 3.8 narrower than one measured band gap, though 0.3 above one edge of absorption."}, "notes": ["Coordinates of k are in the reciprocal axes of the conventional cell."], "values": {"band_gap_eV": 4.5, "gap_type": "direct", "valence_top_at": "zone-boundary point k = (0.5, 0, 0)", "conduction_bottom_at": "zone-boundary point k = (0.5, 0, 0)", "least_direct_gap_eV": 4.5, "band_gap_with_spin_orbit_eV": 4.5}, "structure": {"cell": {"a": 8.527, "b": 5.441, "c": 10.001, "beta": 102.8}, "sites": [["C", "2a", 0.051, 0, 0.3145], ["C", "2a", 0.1429, -0.0003, 0.4629], ["C", "2a", 0.1634, 0.139, 0.2391], ["C", "2a", 0.1975, 0.0773, 0.004], ["C", "2a", 0.2477, 0.225, 0.4679], ["C", "2a", 0.3463, 0.6433, 0.103], ["C", "2a", 0.3496, 0.7164, 0.9635], ["C", "2a", 0.387, 0.2339, 0.5914], ["H", "2a", 0.0152, 0.8193, 0.2718], ["H", "2a", 0.0652, 0.0013, 0.5359], ["H", "2a", 0.0999, 0.2974, 0.1854], ["H", "2a", 0.1729, 0.3885, 0.4693], ["H", "2a", 0.2709, 1, 0.8274], ["H", "2a", 0.3419, 0.3761, 0.7608], ["H", "2a", 0.4013, 0.4714, 0.1434], ["H", "2a", 0.4667, 0.0763, 0.5926], ["H", "2a", 0.4571, 0.4017, 0.5919], ["O", "2a", 0.1261, 0.2664, 0.9625], ["O", "2a", 0.2995, 0.2139, 0.341], ["O", "2a", 0.3172, 0.2245, 0.7086], ["O", "2a", 0.4206, 0.6036, 0.8882], ["N", "2a", 0.2176, 0.9933, 0.1377], ["N", "2a", 0.2661, 0.9281, 0.9219], ["N", "2a", 0.2847, 0.7771, 0.184], ["F", "2a", 0.0869, 0.642, 0.694], ["F", "2a", 0.2392, 0.7908, 0.4862]], "relaxed_in": "r²SCAN+rVV10", "starting_structure": "a measured one from the Crystallography Open Database"}, "ground_state": {"method": "r²SCAN+rVV10", "program": "dft", "energy_above_hull_meV_per_atom": 304, "band_gap_eV": 3.47, "magnetic_order": "none"}, "notes_on_the_results": {"notes": ["Spin–orbit coupling doesn't change the gap in r²SCAN on this structure, and so is taken not to change HSE06's.", "The remaining notes are on the crystal's structure and ground state.", "Its volume ends 8% smaller than in the measured structure from which it began. The calculation leaves out thermal and zero-point expansion."]}, "run_times": {"this_property": ["HSE06 single point with band energies (52 atoms, 12 k-points, bands at 6 k-points): 27 s on 16 vCPUs (AMD EPYC).", "r²SCAN single point, 2 runs (52 atoms): 8 s (24 k-points) and 19 s (80 k-points) on 16 vCPUs (AMD EPYC).", "r²SCAN single point with band energies, 2 runs (52 atoms, 24 k-points): 11 s (bands at 5 k-points) and 29 s (bands at 73 k-points) on 16 vCPUs (AMD EPYC).", "r²SCAN+SOC single point with band energies (52 atoms, 24 k-points, with a search for the band edges over many further k-points): 1.7 min on 16 vCPUs (AMD EPYC).", "Together these used 53 vCPU-minutes.", "Of these, the runs added for a study of the band edges with spin–orbit coupling (methods run: r²SCAN, r²SCAN+SOC) used 45 vCPU-minutes.", "A calculation may also rest on runs that weren't added for it."]}}